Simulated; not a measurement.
{"formula": "YCu6Au6", "space_group": "Immm", "property": "orbital make-up of the electronic states", "method": {"name": "r²SCAN, with Löwdin's projections of the states", "program": "our DFT code", "known_error": "In our tests on 61 crystals, our DFT code and VASP agreed within 0.05 eV on a centre and 1 point on a share nine times in ten, but another choice of orbitals often changes a share by 10 to 60% of itself, and typically moves a centre by 0.1 eV, or by 0.3 for an early metal's d and 0.7 for a metal's p."}, "notes": ["Our DFT code projects the states on free atoms' orbitals, made orthogonal by Löwdin's method, and our own script averages over energy, so counts and shares are approximate.", "A shell's centre is the mean energy of the middle 80% of its filled states, over all its element's atoms, and its marks are the means around their 10% and 90% points. Its count includes its share of the bonds, so a formally empty shell has one too.", "Energies are from the Fermi level, and states are counted down to −12 eV, or −17 for Y 4d. A shell may have gaps between its marks, so its centre is a mean and needn't be a level. Weight in a distant band can pull a mark far out, and the centre too.", "Densities of states are of both spins, and are converged to about 5%, except beside narrow peaks and in dips. Those at the Fermi level are averaged over about 0.1 eV, so beside a steep edge they take in its tail.", "The d shell of Y is wide enough to take in part of the neighbours' states, so its weight in the filled states and at the Fermi level can be too high.", "These states are calculated without spin–orbit coupling, which would split Au 5d."], "caution": "Some of these results are doubtful; see the notes after them.", "values": {"filled_shells": {"Y 4d": {"electrons_per_atom": 2.1, "centre_eV": -3.55, "lower_mark_eV": -6.5, "upper_mark_eV": -0.4}, "Cu 3d": {"electrons_per_atom": 9.8, "centre_eV": -2.73, "lower_mark_eV": -4.6, "upper_mark_eV": -1.8}, "Au 5d": {"electrons_per_atom": 9.7, "centre_eV": -4.79, "lower_mark_eV": -6.3, "upper_mark_eV": -2.6}}, "states_at_the_fermi_level_per_eV_per_atom": 0.32, "mean_states_per_eV_per_atom_in_ranges_from_the_fermi_level": {"−1.5 to 0 eV": 0.34, "−0.3 to 0 eV": 0.32, "0 to 0.3 eV": 0.29, "0 to 1.5 eV": 0.34}, "shares_at_the_fermi_level_percent": {"Cu 3d": 17, "Y 4d": 14, "Au 5d": 11, "the rest": 58}, "states_at_the_fermi_level_per_eV_per_atom_of_its_element": {"Y 4d": 0.58, "Cu 3d": 0.12, "Au 5d": 0.076}}, "structure": {"cell": {"a": 5.11, "b": 8.898, "c": 8.906}, "sites": [["Y", "2a", 0, 0, 0], ["Cu", "4j", 0.5, 0, 0.2382], ["Cu", "8k", 0.25, 0.25, 0.25], ["Au", "4g", 0, 0.3413, 0], ["Au", "4h", 0, 0.3156, 0.5], ["Au", "4i", 0, 0, 0.335]], "relaxed_in": "r²SCAN", "starting_structure": "a calculated one from the Alexandria database"}, "ground_state": {"method": "r²SCAN", "program": "our DFT code", "energy_above_hull_meV_per_atom": 0, "magnetic_order": "none"}, "notes_on_the_results": {"notes": ["Within 1.5 eV of the Fermi level the density of states, per eV and atom and averaged over about 0.1 eV, is highest (0.41) at the lower end of that range. Within 1.5 eV of the Fermi level it is lowest (0.29) at +0.20 eV.", "The rest of the states lies in shells that aren't named, such as most elements' outer s, or in no orbital, as between the atoms. At the Fermi level it is so large that the named shells are a poor description. Most metals' empty p shells aren't projected on, so their neighbours' counts and shares take in part of that weight."]}, "run_times": {"this_property": ["Our DFT code, r²SCAN single point with density of states (13 atoms, 8×8×8 k-mesh, 15×15×15 k-mesh for the density of states): 80 s on 16 vCPUs (AMD EPYC)."]}}